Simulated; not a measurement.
{"formula": "Cu3Sn", "space_group": "Pmmn", "property": "dilute substitutional solute", "of": {"solute": "Nb"}, "method": {"name": "r²SCAN supercell, relaxed in a fixed cell and corrected for its strain", "program": "dft", "known_error": "In pure non-magnetic metals, plain r²SCAN missed 22 measured heats of solution by 0.13 eV on average and up to 0.5, 32 changes of volume by 0.6 Å³ and up to 3.8, with transition metals' the worst, and 18 bindings with a vacancy by 0.07 eV and up to 0.2, and all three heats at saturation were 0.3 to 0.7 eV too high; no compound was checked."}, "notes": ["One atom of Nb took the place of one of Cu or Sn in a supercell of 64 atoms that repeats every 10.2 Å, and the atoms were relaxed in the fixed cell. Each of three unlike sites was calculated.", "An element's sites are numbered in the order in which the structure lists them.", "The values leave out spin–orbit coupling.", "The remaining notes are on the crystal's structure and ground state.", "r²SCAN puts grey tin, the reference for Sn, about 0.1 eV per atom too far below white tin, the metal (against the real difference in Mehl et al., arXiv:2010.07168). So a metal's formation energy can be about 0.1 eV too high for each Sn atom, as our fit to measured intermetallics also finds, with a wide scatter. That changes its energy above the hull only where elemental Sn is a competing phase."], "caution": "The crystal's structure or ground state is in some doubt; see the notes after the results.", "structure": {"origin_choice": 2, "cell": {"a": 4.288, "b": 5.46, "c": 4.792}, "sites": [["Cu", "2a", 0.25, 0.25, 0.201], ["Cu", "4e", 0.25, 0.503, 0.6553], ["Sn", "2b", 0.25, 0.75, 0.1578]], "relaxed_in": "r²SCAN", "starting_structure": "a calculated one from the Materials Project"}, "values": {"replaces": "Cu", "site": ["Cu", "4e", 0.25, 0.503, 0.6553], "heat_of_solution_from_its_element_eV": 0.91, "chemical_potential_of_the_replaced_atom_for_that_heat_from_its_element_eV": 0.0, "heat_of_solution_at_saturation_eV": 1.25, "change_of_volume_Å3_per_solute_atom": 9.1}, "ground_state": {"method": "r²SCAN", "program": "dft", "energy_above_hull_meV_per_atom": 32, "magnetic_order": "none"}, "notes_on_the_results": {"notes": ["Its heat of solution on Cu2 is 0.91 eV, counted from bcc Nb (space group Im-3m). By these energies the host lies above a mixture of other phases, and so can't grow in equilibrium. The conditions that those would set stand in for its growth, with a chemical potential, counted from the element at 0 K, of 0.00 eV for Cu. The heat would be 1.03 eV on Sn and 1.03 eV on Cu1. At saturation the heat on Cu2 is 1.25 eV, with chemical potentials, counted from the elements at 0 K, of −0.34 eV for Nb and 0.00 eV for Cu, in equilibrium with elemental Cu, elemental Sn and solid NbSn₂ from the Materials Project. The higher the heat at saturation, the less dissolves. The host lies 32 meV per atom above its competing phases of other formulas, and is taken as level with them for the chemical potentials, which is a convention: setting them by the host and some of those phases could move a heat by many times that much.", "With the Nb on Cu2, relaxing moves the nearest atoms: 8 Cu by between 0.02 Å inwards and 0.08 Å outwards; 4 Sn by 0.09 Å outwards on average. The Nb ends 0.04 Å off the site, and as nearest neighbours has 8 Cu at 2.68 to 2.92 Å and 4 Sn at 2.79 to 2.83 Å. By the cell's stress and the host's bulk modulus, each atom of Nb would swell the crystal by 9.1 Å³, or 65% of a mean atom's volume. For the fixed cell's strain, 0.02 eV has been taken off its energy there. For a large misfit, larger cells changed the heats by up to 0.2 eV in our three tests, and may change them by more. The Nb has next to no moment.", "On Sn the Nb would change the volume by −2.8 Å³, and has 12 Cu at 2.69 to 2.74 Å. On Cu1 it would change the volume by +9.4 Å³, and has 8 Cu at 2.71 to 2.93 Å and 4 Sn at 2.81 Å.", "No site between the atoms was calculated. Each cell was relaxed again after the Nb had been pushed 0.3 Å off its place, so that no symmetry could hold it. That gained no more than 0.02 eV. A lower form may still have been missed. Zero-point motion and the entropy of vibrations are left out.", "The remaining notes are on the crystal's structure and ground state.", "Another structure of this formula, one from the Materials Project in space group P6_3/mmc, lies 5 meV per atom below the crystal."]}, "run_times": {"this_property": ["Choice of a supercell: 2 s on 16 vCPUs (Intel Xeon).", "r²SCAN single point (8 atoms, 1,512 k-points): 27 s on 4 vCPUs (Intel Xeon 6975P-C).", "r²SCAN single point, 8 runs: from 12 s (8 atoms, 1,512 k-points) to 4.0 min (64 atoms, 189 k-points) on 16 vCPUs (AMD EPYC), summing to 16 min.", "r²SCAN relaxation in a fixed cell, 9 runs (64 atoms, 3×3×3 k-mesh): from 61 s (4 steps) to 2.9 min (5 steps) on 16 vCPUs (AMD EPYC), summing to 16 min.", "Together these used 8.4 vCPU-hours.", "Its runs, timed or not, include those on the perfect crystal, but not any shared ones behind its elements' energies and its competing phases."]}}